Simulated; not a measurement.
{"formula": "ZnSnP2", "space_group": "I-42d", "property": "the optical frequencies, with the atoms that move in each", "method": {"name": "lattice dynamics at Γ, starting from the crystal as relaxed in BEEF-vdW", "program": "VASP 6.6.1", "run_in": "BEEF-vdW", "as_run": ["VASP calculated the vibrations at Γ from displacements in BEEF-vdW, for the relaxed crystal."], "in_general": "The harmonic frequencies at the zone centre of the primitive cell are calculated in the ground state's own method and magnetic order, for a metal or an insulator. They leave out the longitudinal shift, anharmonicity and the rest of the zone, so they can't show that a crystal is stable. Against 15 or more crystals' measurements, r²SCAN's and HSE06's highest frequency was typically 2 or 3% off, more if soft. Our DFT code gives the force constants, or VASP the forces on displaced atoms, from which our own scripts take them. The scripts impose the crystal's symmetry and the acoustic sum rule, and find the modes."}, "notes": ["VASP calculated the vibrations at Γ from displacements in BEEF-vdW, for the relaxed crystal."], "values": {"lowest_optical_vibration_at_Γ_in_cm⁻¹": 81, "highest_vibration_at_Γ_without_the_longitudinal_shift_in_cm⁻¹": 336}, "structure": {"cell": {"a": 5.727, "c": 11.476}, "sites": [["Zn", "4a", 0, 0, 0], ["Sn", "4b", 0, 0, 0.5], ["P", "8d", 0.2293, 0.25, 0.125]], "relaxed_in": "BEEF-vdW", "starting_structure": "a calculated one from the Materials Project"}, "notes_on_the_results": {"notes": ["Optical vibrations at Γ in cm⁻¹, each with the element that has the largest share of its kinetic energy: 81 (×2, 45% Sn), 95 (53% Zn), 98 (46% Sn), 110 (×2, 45% Zn), 165 (×2, 66% Zn), 193 (52% Zn), 285 (100% P), 288 (100% P), 293 (×2, 80% P), 299 (74% P), 307 (×2, 80% P), 316 (×2, 85% P), 317 (100% P), 334 (90% P), 336 (89% P). In a polar crystal these are the transverse frequencies.", "Each element's frequency in cm⁻¹, if one of its atoms moved in every primitive cell, all in step, with the other atoms held, as a root mean square over sites and directions: Zn 155, Sn 155 and P 288. The root mean square of all the frequencies at Γ, with the three acoustic ones as zero, is 232 cm⁻¹."]}, "run_times": {"this_calculation": ["VASP, BEEF-vdW forces in one displaced cell for Γ phonons, 7 runs (8 atoms, 200 k-points): 1.9 to 4.3 min each on 16 vCPUs, summing to 24 min."]}}